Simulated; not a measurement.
{"formula": "NiPt3", "space_group": "Pm-3m", "property": "Bader charges", "method": {"name": "r²SCAN, with Bader's analysis of the density", "program": "our DFT code", "known_error": "In our tests on over 100 crystals, our DFT code's and VASP's mean charges of an element differed by 0.01 e in the median, and by about 0.3 e at most, in perchlorates, where our DFT code's match a calculation with all the electrons."}, "notes": ["A Bader charge is not an oxidation state: in a salt it's usually smaller, and in an alloy it also counts how the atoms share the space.", "Our own script averages the atoms' charges, and gives any maximum of the density on a bond between two like atoms of a non-metal or metalloid to those atoms.", "Electrons between the atoms, as in an electride, count as an atom's unless the density has a maximum there.", "The values leave out spin–orbit coupling.", "The remaining notes are on the crystal's structure and ground state.", "r²SCAN can give a metal moments that are too large, or that the real one lacks, and can choose the wrong order."], "structure": {"cell": {"a": 3.851}, "sites": [["Ni", "1a", 0, 0, 0], ["Pt", "3c", 0, 0.5, 0.5]], "relaxed_in": "r²SCAN", "starting_structure": "a calculated one from the Materials Project"}, "values": {"mean_charges_e": {"Ni": 0.55, "Pt": -0.18}, "mean_basin_volumes_Å3": {"Ni": 9.8, "Pt": 15.8}}, "ground_state": {"method": "r²SCAN", "program": "our DFT code", "energy_above_hull_meV_per_atom": 13, "magnetic_order": "antiferromagnetic"}, "notes_on_the_results": {"notes": ["The remaining notes are on the crystal's structure and ground state.", "Another structure of this formula, one built by analogy with a form of CoPt₃, in space group R-3m, lies 10 meV per atom below the crystal."]}, "run_times": {"this_property": ["Our DFT code, r²SCAN single point with Bader charges (8 atoms, 12×12×12 k-mesh, spin-polarised): 39 s on 4 vCPUs (AMD EPYC)."]}}